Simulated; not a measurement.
{"formula": "SmRh3Si2", "space_group": "P6/mmm", "property": "optical response and colour of a metal", "method": {"name": "r²SCAN", "program": "our DFT code", "known_error": "In our tests on 21 metals, its reflectance near 633 nm missed the measured one by 4 percentage points in the median, but by 19 to 28 in copper, TiN and AuAl₂, and in an earlier test by 38 in VN."}, "notes": ["The spectrum is that of independent particles, without local fields or spin–orbit coupling. The free electrons' damping isn't calculated, but taken as 0.1 eV. The transitions between bands are smeared by 0.1 eV, and their lifetimes, which would smooth peaks and dips, are left out.", "A reflectance is a flat surface's at normal incidence, and the colour is that of its mirror reflection in daylight. They and ε are means over polarisations. The film is free-standing and has that mean ε, and the sunlight is AM1.5G. The sphere is far smaller than the wavelength, and a value for a range is a mean over photon energy. The dip is the lowest clear local minimum from 390 to 750 nm, and its place is only rough.", "The 4f electrons of Sm are held in the core, so every transition from or to them is missing.", "The lowest plasmon is taken as the first energy at which ε₁ rises through zero with an ε₂ under 2, or under 5 if that zero is sharp. The strongest peak of energy loss can lie far higher. Over 8 eV ε₁ often grazes zero, so the plasmon can be many eV wide, and another zero could have counted. Its energy hasn't been tested against measurement.", "The remaining notes are on the crystal's structure and ground state.", "A real form can lie above another if it is made at high pressure or temperature. DFT can also misrank two forms, as r²SCAN puts rutile above anatase, and hcp Co above bcc.", "Sm is calculated as trivalent, with its 4f electrons held in the core, so their moment and levels are left out. Its PAW file is pslibrary's, regenerated with an added f projector that was set by agreement with VASP."], "values": {"unscreened_plasma_energy_of_free_electrons_eV": 5.14, "least_unscreened_plasma_energy_over_polarisations_eV": 2.9, "polarisation_of_plasmon_and_onset": "along c", "lowest_plasmon_eV": 18.62, "interband_onset_eV": null, "reflectance_percent": {"450 nm": 40, "550 nm": 65, "633 nm": 62, "650 nm": 62}, "permittivity_at_633_nm": {"ε1": 0.55, "ε2": 16}, "dip_in_reflectance": {"wavelength_nm": 440, "reflectance_percent": 39}, "interband_ε2": {"0.5 eV": 25, "0.75 eV": 26, "1 eV": 44, "1.25 eV": 27, "1.5 eV": 18, "2 eV": 17, "3 eV": 11, "5 eV": 6.6}, "colour_CIELAB": {"L*": 83, "a*": -7, "b*": 20, "C*": 21}, "sunlight_absorbed_by_an_opaque_piece_percent": 39, "daylight_through_a_10_nm_film_percent": 26, "width_of_hyperbolic_range_eV": 0.21, "absorption_of_a_small_sphere_in_water_um2_per_um3": {"400 to 700 nm": 21, "700 to 1350 nm": 3.7}, "mean_interband_ε2_from_800_to_2500_nm": 29}, "structure": {"cell": {"a": 5.536, "c": 3.639}, "sites": [["Sm", "1a", 0, 0, 0], ["Rh", "3g", 0.5, 0, 0.5], ["Si", "2c", "1/3", "2/3", 0]], "relaxed_in": "r²SCAN", "starting_structure": "a calculated one from the Materials Project"}, "ground_state": {"method": "r²SCAN", "program": "our DFT code", "energy_above_hull_meV_per_atom": 45, "magnetic_order_without_4f_moments": "none"}, "notes_on_the_results": {"notes": ["The free electrons' plasma energy is 5.14 eV (2.9 across c and 7.9 along c). The plasmon is given for light polarised along c, where the crystal conducts best. That polarisation's ε₁ first rises through zero at 2.84 eV, but with an ε₂ of 7.2 that is too damped to count as a plasmon. The lowest zero that is sharp, or has little loss, is the plasmon at 18.62 eV.", "Up to 8 eV, the mean ε₂ of the transitions between bands has local peaks of 44 at 1.0 eV, 20 at 2.1 eV, 11 at 3.1 eV and 8.6 at 7.0 eV. For light polarised along c, the ε₂ of the transitions between bands is already over 1 at 0.3 eV, the lowest energy that is looked at, so no onset is given. A clear window, in which it stays under 1 just above the plasmon, is looked for only where the plasmon lies under 5 eV.", "At 633 nm, by axis, ε is 8.9 + 22i across c and −16 + 5.6i along c. Depending on the polarisation, it reflects 51% across c and 86% along c, a contrast of 35 points.", "Between 0.5 and 5 eV, a small sphere of it in water absorbs with its most prominent peak at 2.61 eV, where its cross-section for each volume is 34 μm² per μm³ and ε is −2.9 + 5.8i for the polarisation that absorbs most. By 5 eV that cross-section has risen further, to 57. The sphere's plasmon needs ε₁ near −3.5 and a small ε₂.", "From 0.67 eV to 0.88 eV the crystal is hyperbolic: ε₁ is negative for one polarisation and positive for another, and in both larger in size than ε₂. The loss matters least at 0.80 eV, where ε is 27 + 22i across c and −89 + 54i along c. Its lower end is set by the positive ε₁, and just beyond it ε is 18 + 19i across c. Its upper end is set by the positive ε₁, and just beyond it ε is 30 + 31i across c.", "The remaining notes are on the crystal's structure and ground state.", "The crystal lies 45 meV per atom above another structure of this formula, one built by analogy with a form of CeRh₃Si₂, in space group Imma."]}, "run_times": {"this_property": ["Our DFT code, r²SCAN single point with independent-particle optics (6 atoms, 768 k-points, 50 empty bands): 13 min on 4 vCPUs (AMD EPYC)."]}}